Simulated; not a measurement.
{"material": "Ge/Al₀.₃₁₂₅Ga₀.₆₈₇₅As on GaAs(110)", "family": "junctions between semiconductors of different families", "design": {"substrate": "GaAs", "face": "110", "first": "Ge", "second": "Al0.3125Ga0.6875As"}, "junction": "Ge/Al₀.₃₁₂₅Ga₀.₆₈₇₅As on GaAs(110)", "substrate": "GaAs", "face": "110", "method": "VASP. Each layer is strained to the substrate's lattice and relaxed in r²SCAN+rVV10. Its band edges are HSE06's, plus the shift that spin–orbit coupling gives the valence edge in r²SCAN. A superlattice of the two, relaxed in r²SCAN, lines them up. An alloy's conduction edge is the centre of its lowest unfolded valley. Its valence edge comes from the centre of its cell's three top levels, split again by the standard three-band formula, with its parents' calculated splitting under this strain and the cell's own strength of spin–orbit coupling.", "check_against_measurements": {"summary": "Against 14 measured junctions between families, the barrier for holes missed by 0.38 eV on average and by up to 0.75. Ten have germanium or its tin alloy as one side, six of them from one laboratory, and all ten steps came out too large in size. Only two join a III–V to a II–VI, and both came out about 0.2 eV too small. The other two, with silicon and copper chloride, came out 0.6 eV too small, and silicon-rich layers were left out of these rules after that was seen. Ten were measured on (001), where the offset depends on the interface's make-up, and all were calculated on (110). Barriers for electrons missed by 0.34 on average, their changes were no better than predicting none, and the gaps weren't scored.", "properties": {"barrier for holes": {"bar": "missed, with values 0.38 eV off on average against a bar of 0.34, though its error in a change is 0.17 where predicting no change has 0.49", "least_change_taken_as_resolved": "0.65 eV"}}, "failed": {"barrier for electrons": "an error in a change of 0.34 eV, against a bar of 0.17 and 0.33 for predicting no change"}}, "limits": "The atoms are at rest and the interfaces abrupt. Each layer is taken as coherent and uniform, whether or not it could be grown so. This method's gaps are mostly too small, by up to about 0.3 eV in cubic III–V compounds, 0.5 in cubic II–VI ones and 0.9 in ZnO, so it can close a narrow gap that is really open. Real interfaces between families mix and dope each other, which is left out. Against the centre of the top levels in cells of 256 atoms, in r²SCAN without spin–orbit coupling, an alloy's valence edge was mostly within 0.04 eV, but up to 0.12 too low in alloys of very unlike anions, whose highest, partly localised level lay up to 0.18 above it. The small cell also mixes the valleys, so the conduction edge can lie 0.3 eV above the cell's lowest level, and is then uncertain by about 0.1.", "definition": "A barrier is the step in energy that a carrier meets in passing from the first layer into the second, as the mean of the superlattice's two interfaces. For electrons it is the second layer's conduction edge less the first's, and for holes the first layer's valence edge less the second's.", "barriers_eV": {"HSE06": {"electrons": 0.217, "holes": 0.799}, "HSE06 with spin–orbit coupling": {"electrons": 0.217, "holes": 0.791}}, "alignment_as_calculated": "of type I, with both carriers in the first layer, though its smaller barrier is near enough to zero for the method's error to change the type", "first_layer": {"material": "Ge", "cell": "four atoms", "unstrained_a_by_Vegards_law_A": 5.65, "mean_strain_in_plane_percent": 0.02, "strain_along_growth_axis_percent": 0.04, "mean_tensile_stress_in_plane_GPa": -0.0, "mean_bond_lengths_A": {"Ge–Ge": 2.447}, "band_gap_eV": {"HSE06": 0.806, "HSE06 with spin–orbit coupling": 0.711}, "HSE06_valleys_above_conduction_edge_eV": {"L": [0.0, 0.0, -0.0, -0.0], "Γ": [0.08], "Δ": [0.24, 0.24, 0.24], "X": [0.44, 0.44, 0.44]}, "r2SCAN_splitting_of_top_two_valence_bands_eV": 0.002, "structure_before_relaxing": {"cell_A": [[3.996, 0.0, 0.0], [0.0, 5.651, 0.0], [0.0, 0.0, 3.995]], "symbols": ["Ge", "Ge", "Ge", "Ge"], "positions_A": [[0.0, 0.0, 0.999], [0.0, 1.413, 2.996], [1.998, 2.826, 2.996], [1.998, 4.238, 0.999]]}, "structure_after_relaxing": {"cell_A": [[3.996, 0.0, 0.0], [0.0, 5.651, 0.0], [0.0, 0.0, 3.997]], "symbols": ["Ge", "Ge", "Ge", "Ge"], "positions_A": [[0.0, 0.0, 0.999], [-0.0, 1.413, 2.998], [1.998, 2.826, 2.998], [1.998, 4.238, 0.999]]}}, "second_layer": {"material": "Al0.3125Ga0.6875As", "cell": "one special quasirandom structure of 32 atoms", "unstrained_a_by_Vegards_law_A": 5.656, "mean_strain_in_plane_percent": -0.09, "strain_along_growth_axis_percent": 0.02, "mean_tensile_stress_in_plane_GPa": -0.2, "mean_bond_lengths_A": {"Al–As": 2.447, "Ga–As": 2.448}, "band_gap_eV": {"HSE06": 1.822, "HSE06 with spin–orbit coupling": 1.719}, "HSE06_valleys_above_conduction_edge_eV": {"Γ": [0.0], "X": [0.22, 0.22, 0.21], "L": [0.25, 0.23, 0.22, 0.22], "Δ": [0.25, 0.25, 0.24]}, "splitting_of_top_two_valence_bands_from_its_parents_under_this_strain_eV": 0.007, "small_cells_own_highest_level_above_the_valence_edge_eV": -0.002, "structure_before_relaxing": {"cell_A": [[7.992, 0.0, 0.0], [0.0, 11.302, 0.0], [0.0, 0.0, 8.003]], "symbols": ["Al", "As", "Ga", "As", "Al", "As", "Al", "As", "Ga", "As", "Al", "As", "Ga", "As", "Ga", "As", "Al", "As", "Ga", "As", "Ga", "As", "Ga", "As", "Ga", "As", "Ga", "As", "Ga", "As", "Ga", "As"], "positions_A": [[0.0, 0.0, 1.0], [0.0, 1.413, 3.001], [1.998, 2.826, 3.001], [1.998, 4.238, 1.0], [0.0, 0.0, 5.002], [0.0, 1.413, 7.003], [1.998, 2.826, 7.003], [1.998, 4.238, 5.002], [0.0, 5.651, 1.0], [0.0, 7.064, 3.001], [1.998, 8.476, 3.001], [1.998, 9.889, 1.0], [0.0, 5.651, 5.002], [0.0, 7.064, 7.003], [1.998, 8.476, 7.003], [1.998, 9.889, 5.002], [3.996, 0.0, 1.0], [3.996, 1.413, 3.001], [5.994, 2.826, 3.001], [5.994, 4.238, 1.0], [3.996, 0.0, 5.002], [3.996, 1.413, 7.003], [5.994, 2.826, 7.003], [5.994, 4.238, 5.002], [3.996, 5.651, 1.0], [3.996, 7.064, 3.001], [5.994, 8.476, 3.001], [5.994, 9.889, 1.0], [3.996, 5.651, 5.002], [3.996, 7.064, 7.003], [5.994, 8.476, 7.003], [5.994, 9.889, 5.002]]}, "structure_after_relaxing": {"cell_A": [[7.992, 0.0, 0.0], [0.0, 11.302, 0.0], [0.0, 0.0, 8.001]], "symbols": ["Al", "As", "Ga", "As", "Al", "As", "Al", "As", "Ga", "As", "Al", "As", "Ga", "As", "Ga", "As", "Al", "As", "Ga", "As", "Ga", "As", "Ga", "As", "Ga", "As", "Ga", "As", "Ga", "As", "Ga", "As"], "positions_A": [[-0.001, 0.0, 0.998], [0.0, 1.411, 3.0], [1.998, 2.831, 3.002], [1.999, 4.239, 0.999], [-0.0, 0.004, 5.003], [0.0, 1.414, 7.001], [1.997, 2.828, 6.999], [1.998, 4.241, 5.002], [-0.001, 5.651, 1.002], [0.001, 7.064, 3.002], [2.0, 8.475, 2.999], [1.998, 9.89, 1.001], [-0.001, 5.651, 4.998], [-0.001, 7.061, 7.0], [1.999, 8.474, 7.0], [1.996, 9.889, 4.999], [3.997, -0.004, 0.997], [3.996, 1.412, 2.998], [5.994, 2.829, 3.002], [5.993, 4.238, 1.0], [3.998, -0.0, 5.001], [3.995, 1.414, 7.002], [5.993, 2.828, 6.999], [5.994, 4.24, 5.002], [3.997, 5.651, 1.002], [3.995, 7.063, 3.0], [5.992, 8.471, 3.0], [5.995, 9.888, 1.002], [3.997, 5.651, 4.998], [3.996, 7.06, 7.0], [5.992, 8.474, 7.001], [5.996, 9.888, 4.999]]}}, "superlattice_before_relaxing": {"cell_A": [[7.992, 0.0, 0.0], [0.0, 11.302, 0.0], [0.0, 0.0, 31.988]], "symbols": ["Ge", "Ge", "Ge", "Ge", "Ge", "Ge", "Ge", "Ge", "Ge", "Ge", "Ge", "Ge", "Ge", "Ge", "Ge", "Ge", "Ge", "Ge", "Ge", "Ge", "Ge", "Ge", "Ge", "Ge", "Ge", "Ge", "Ge", "Ge", "Ge", "Ge", "Ge", "Ge", "Ge", "Ge", "Ge", "Ge", "Ge", "Ge", "Ge", "Ge", "Ge", "Ge", "Ge", "Ge", "Ge", "Ge", "Ge", "Ge", "Ge", "Ge", "Ge", "Ge", "Ge", "Ge", "Ge", "Ge", "Ge", "Ge", "Ge", "Ge", "Ge", "Ge", "Ge", "Ge", "Al", "As", "Ga", "As", "Al", "As", "Al", "As", "Ga", "As", "Al", "As", "Ga", "As", "Ga", "As", "Al", "As", "Ga", "As", "Ga", "As", "Ga", "As", "Ga", "As", "Ga", "As", "Ga", "As", "Ga", "As", "Al", "As", "Ga", "As", "Al", "As", "Al", "As", "Ga", "As", "Al", "As", "Ga", "As", "Ga", "As", "Al", "As", "Ga", "As", "Ga", "As", "Ga", "As", "Ga", "As", "Ga", "As", "Ga", "As", "Ga", "As"], "positions_A": [[0.0, 0.0, 0.999], [0.0, 1.413, 2.998], [1.998, 2.826, 2.998], [1.998, 4.238, 0.999], [0.0, 0.0, 4.996], [0.0, 1.413, 6.994], [1.998, 2.826, 6.994], [1.998, 4.238, 4.996], [0.0, 0.0, 8.993], [0.0, 1.413, 10.991], [1.998, 2.826, 10.991], [1.998, 4.238, 8.993], [0.0, 0.0, 12.99], [0.0, 1.413, 14.988], [1.998, 2.826, 14.988], [1.998, 4.238, 12.99], [0.0, 5.651, 0.999], [0.0, 7.064, 2.998], [1.998, 8.477, 2.998], [1.998, 9.889, 0.999], [0.0, 5.651, 4.996], [0.0, 7.064, 6.994], [1.998, 8.477, 6.994], [1.998, 9.889, 4.996], [0.0, 5.651, 8.993], [0.0, 7.064, 10.991], [1.998, 8.477, 10.991], [1.998, 9.889, 8.993], [0.0, 5.651, 12.99], [0.0, 7.064, 14.988], [1.998, 8.477, 14.988], [1.998, 9.889, 12.99], [3.996, 0.0, 0.999], [3.996, 1.413, 2.998], [5.994, 2.826, 2.998], [5.994, 4.238, 0.999], [3.996, 0.0, 4.996], [3.996, 1.413, 6.994], [5.994, 2.826, 6.994], [5.994, 4.238, 4.996], [3.996, 0.0, 8.993], [3.996, 1.413, 10.991], [5.994, 2.826, 10.991], [5.994, 4.238, 8.993], [3.996, 0.0, 12.99], [3.996, 1.413, 14.988], [5.994, 2.826, 14.988], [5.994, 4.238, 12.99], [3.996, 5.651, 0.999], [3.996, 7.064, 2.998], [5.994, 8.477, 2.998], [5.994, 9.889, 0.999], [3.996, 5.651, 4.996], [3.996, 7.064, 6.994], [5.994, 8.477, 6.994], [5.994, 9.889, 4.996], [3.996, 5.651, 8.993], [3.996, 7.064, 10.991], [5.994, 8.477, 10.991], [5.994, 9.889, 8.993], [3.996, 5.651, 12.99], [3.996, 7.064, 14.988], [5.994, 8.477, 14.988], [5.994, 9.889, 12.99], [7.991, 0.0, 16.985], [0.0, 1.411, 18.987], [1.998, 2.831, 18.989], [1.999, 4.239, 16.986], [7.991, 0.004, 20.99], [0.0, 1.414, 22.989], [1.997, 2.828, 22.986], [1.998, 4.241, 20.989], [7.99, 5.651, 16.99], [0.001, 7.064, 18.989], [2.0, 8.475, 18.987], [1.998, 9.89, 16.988], [7.99, 5.651, 20.986], [7.991, 7.061, 22.987], [1.999, 8.474, 22.987], [1.996, 9.889, 20.986], [3.997, 11.298, 16.985], [3.996, 1.412, 18.985], [5.994, 2.829, 18.989], [5.993, 4.238, 16.987], [3.998, 11.302, 20.989], [3.995, 1.414, 22.989], [5.993, 2.828, 22.987], [5.994, 4.24, 20.989], [3.997, 5.651, 16.99], [3.995, 7.063, 18.988], [5.992, 8.471, 18.988], [5.995, 9.888, 16.989], [3.997, 5.651, 20.986], [3.996, 7.06, 22.988], [5.992, 8.474, 22.988], [5.996, 9.888, 20.987], [7.991, 0.0, 24.986], [0.0, 1.411, 26.988], [1.998, 2.831, 26.99], [1.999, 4.239, 24.986], [7.991, 0.004, 28.991], [0.0, 1.414, 30.989], [1.997, 2.828, 30.987], [1.998, 4.241, 28.99], [7.99, 5.651, 24.99], [0.001, 7.064, 26.99], [2.0, 8.475, 26.987], [1.998, 9.89, 24.989], [7.99, 5.651, 28.986], [7.991, 7.061, 30.987], [1.999, 8.474, 30.988], [1.996, 9.889, 28.987], [3.997, 11.298, 24.985], [3.996, 1.412, 26.986], [5.994, 2.829, 26.99], [5.993, 4.238, 24.987], [3.998, 11.302, 28.989], [3.995, 1.414, 30.99], [5.993, 2.828, 30.987], [5.994, 4.24, 28.99], [3.997, 5.651, 24.99], [3.995, 7.063, 26.988], [5.992, 8.471, 26.988], [5.995, 9.888, 24.989], [3.997, 5.651, 28.986], [3.996, 7.06, 30.988], [5.992, 8.474, 30.988], [5.996, 9.888, 28.987]]}, "superlattice_after_relaxing": {"cell_A": [[7.992, 0.0, 0.0], [0.0, 11.302, 0.0], [0.0, 0.0, 31.988]], "symbols": ["Ge", "Ge", "Ge", "Ge", "Ge", "Ge", "Ge", "Ge", "Ge", "Ge", "Ge", "Ge", "Ge", "Ge", "Ge", "Ge", "Ge", "Ge", "Ge", "Ge", "Ge", "Ge", "Ge", "Ge", "Ge", "Ge", "Ge", "Ge", "Ge", "Ge", "Ge", "Ge", "Ge", "Ge", "Ge", "Ge", "Ge", "Ge", "Ge", "Ge", "Ge", "Ge", "Ge", "Ge", "Ge", "Ge", "Ge", "Ge", "Ge", "Ge", "Ge", "Ge", "Ge", "Ge", "Ge", "Ge", "Ge", "Ge", "Ge", "Ge", "Ge", "Ge", "Ge", "Ge", "Al", "As", "Ga", "As", "Al", "As", "Al", "As", "Ga", "As", "Al", "As", "Ga", "As", "Ga", "As", "Al", "As", "Ga", "As", "Ga", "As", "Ga", "As", "Ga", "As", "Ga", "As", "Ga", "As", "Ga", "As", "Al", "As", "Ga", "As", "Al", "As", "Al", "As", "Ga", "As", "Al", "As", "Ga", "As", "Ga", "As", "Al", "As", "Ga", "As", "Ga", "As", "Ga", "As", "Ga", "As", "Ga", "As", "Ga", "As", "Ga", "As"], "positions_A": [[-0.001, 0.023, 1.037], [0.002, 1.504, 2.991], [1.998, 2.922, 3.0], [1.999, 4.263, 0.959], [0.001, 0.08, 4.987], [0.0, 1.491, 6.988], [1.998, 2.905, 7.002], [1.998, 4.316, 5.004], [0.0, 0.079, 8.986], [0.0, 1.491, 10.983], [1.998, 2.905, 11.002], [1.998, 4.316, 9.001], [-0.0, 0.097, 12.987], [-0.001, 1.439, 15.025], [1.998, 2.849, 14.949], [1.998, 4.33, 12.998], [0.004, 5.676, 1.032], [-0.001, 7.154, 2.989], [1.998, 8.566, 3.004], [1.998, 9.916, 0.971], [0.0, 5.73, 4.986], [-0.0, 7.141, 6.987], [1.998, 8.555, 7.001], [1.998, 9.968, 5.004], [-0.0, 5.73, 8.987], [0.0, 7.145, 10.983], [1.998, 8.558, 11.001], [1.998, 9.968, 8.999], [0.0, 5.741, 12.981], [-0.001, 7.089, 15.016], [1.998, 8.497, 14.947], [1.998, 9.984, 12.996], [3.997, 0.024, 1.033], [3.994, 1.504, 2.989], [5.994, 2.915, 3.001], [5.993, 4.271, 0.97], [3.995, 0.08, 4.986], [3.996, 1.491, 6.987], [5.994, 2.904, 7.001], [5.994, 4.316, 5.003], [3.996, 0.079, 8.986], [3.996, 1.491, 10.983], [5.994, 2.905, 11.001], [5.994, 4.316, 9.0], [3.996, 0.097, 12.988], [3.997, 1.44, 15.027], [5.994, 2.85, 14.947], [5.994, 4.33, 12.997], [3.992, 5.677, 1.034], [3.997, 7.154, 2.99], [5.994, 8.567, 3.006], [5.993, 9.915, 0.971], [3.996, 5.73, 4.986], [3.996, 7.141, 6.987], [5.994, 8.555, 7.001], [5.994, 9.97, 5.005], [3.996, 5.73, 8.987], [3.996, 7.145, 10.982], [5.994, 8.558, 11.002], [5.994, 9.968, 9.0], [3.996, 5.741, 12.98], [3.997, 7.089, 15.015], [5.994, 8.499, 14.95], [5.994, 9.984, 12.997], [7.993, -0.039, 16.989], [0.0, 1.332, 19.013], [1.999, 2.747, 18.987], [1.999, 4.195, 17.004], [7.991, -0.072, 21.008], [0.001, 1.339, 23.0], [1.997, 2.751, 22.98], [1.998, 4.163, 20.984], [7.99, 5.625, 16.963], [0.003, 6.978, 19.007], [2.0, 8.385, 18.998], [1.997, 9.835, 17.014], [7.991, 5.575, 21.0], [7.991, 6.988, 22.995], [1.999, 8.4, 22.983], [1.995, 9.816, 20.984], [3.995, 11.26, 16.989], [3.996, 1.331, 19.012], [5.993, 2.745, 18.988], [5.993, 4.194, 17.004], [3.998, 11.226, 21.008], [3.994, 1.339, 23.002], [5.992, 2.752, 22.98], [5.994, 4.164, 20.984], [3.998, 5.625, 16.961], [3.994, 6.976, 19.005], [5.992, 8.379, 18.997], [5.994, 9.837, 17.015], [3.997, 5.575, 20.999], [3.996, 6.987, 22.995], [5.992, 8.399, 22.984], [5.997, 9.814, 20.985], [7.991, -0.076, 24.992], [0.0, 1.335, 26.992], [1.999, 2.754, 26.969], [1.999, 4.165, 24.973], [7.989, -0.087, 28.985], [-0.006, 1.363, 30.966], [1.996, 2.783, 30.985], [1.998, 4.157, 28.964], [7.991, 5.576, 24.993], [0.002, 6.989, 26.992], [1.999, 8.4, 26.975], [1.997, 9.815, 24.982], [7.988, 5.565, 28.983], [7.992, 7.02, 30.965], [1.999, 8.453, 31.014], [1.995, 9.807, 28.969], [3.997, 11.221, 24.99], [3.996, 1.335, 26.988], [5.993, 2.752, 26.974], [5.993, 4.164, 24.977], [3.999, 11.211, 28.983], [4.001, 1.365, 30.963], [5.993, 2.805, 31.016], [5.994, 4.152, 28.97], [3.997, 5.577, 24.993], [3.994, 6.987, 26.99], [5.993, 8.393, 26.974], [5.995, 9.814, 24.981], [3.999, 5.565, 28.983], [3.995, 7.019, 30.966], [5.992, 8.451, 31.014], [5.997, 9.801, 28.968]]}, "run_times": ["r²SCAN+rVV10 relaxation of a strained layer in VASP, 2 runs (4 to 32 atoms): 121 to 685 s each on 16 vCPUs (AMD EPYC).", "r²SCAN and HSE06 levels of a strained layer in VASP, 2 runs (4 to 32 atoms): 413 to 1,212 s each on 16 vCPUs (AMD EPYC).", "r²SCAN levels of a strained layer, without and with spin–orbit coupling, in VASP, 2 runs (4 to 32 atoms): 45 to 489 s each on 16 vCPUs (AMD EPYC, Intel Xeon).", "r²SCAN relaxation of the superlattice in VASP (128 atoms): 1,313 s on 60 vCPUs (Intel Xeon)."]}